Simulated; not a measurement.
{"material": "Ba₀.₅Pb₀.₅HfO₃/Ba₀.₅Pb₀.₅Sn₀.₇₅Ti₀.₂₅O₃ on Ba₀.₅Pb₀.₅HfO₃(001)", "family": "junctions of perovskite oxides", "design": {"substrate": "Ba0.5Pb0.5HfO3", "face": "001", "first": "Ba0.5Pb0.5HfO3", "second": "Ba0.5Pb0.5Sn0.75Ti0.25O3"}, "junction": "Ba₀.₅Pb₀.₅HfO₃/Ba₀.₅Pb₀.₅Sn₀.₇₅Ti₀.₂₅O₃ on Ba₀.₅Pb₀.₅HfO₃(001)", "structure": "perovskite", "substrate": "Ba₀.₅Pb₀.₅HfO₃", "face": "(001)", "method": {"program": "dft", "version": "0.2.0 for most permittivities and relaxations of superlattices", "settings": "PAW at 520 eV. Each layer is relaxed in r²SCAN as a strained bulk crystal. Its band edges are those of a dielectric-dependent hybrid, which is PBE0 with its share of exact exchange set once to the inverse of the layer's electronic permittivity in r²SCAN. r²SCAN adds the shifts from a finer k-mesh and from spin–orbit coupling. The potentials at the atoms of an r²SCAN superlattice line up the two layers, whose middles are held while the interfaces relax, and the barriers are the mean of its two interfaces'."}, "check_against_measurements": {"summary": "The barrier for holes was compared with five measured junctions (Schafranek et al., 2011; Treske et al., 2015; Baniecki et al., 2017; Kim et al., 2019; Hoffmann et al., 2026), which are too few for a verdict. Two of the five are photoemission values that their authors think 0.3 and 0.4 eV too small, and two more junctions were left out since laboratories disagree. Its mean error was 0.58 eV in a value, more than the measured values' mean size of 0.34 eV, and 0.43 eV in a change between two junctions, which beats predicting no change (0.73 eV) only through one of the five. Two barriers calculated as 1.1 eV were measured as 0.16 and 0.30 eV, and one calculated as −0.54 eV as 0.15 eV. HSE06, which hadn't been chosen beforehand, did better on the same five, with 0.37 eV in a value and 0.16 eV in a change. The barrier for electrons did worse than predicting no change, with a mean error of 1.2 eV on six junctions, whose values were derived from valence offsets and gaps, or from tunnelling fits that their authors call underestimates (Kim et al., 2017 and 2019; Cho et al., 2021). Alloys and the gaps are unchecked.", "properties": {"barrier for holes": {"bar": "missed, with too few cases, an error in a change of 0.43 eV, against a bar of 0.35 and 0.73 for predicting no change, and an error in a value of 0.58 eV, against a bar of 0.17", "least_change_taken_as_resolved": "0.75 eV"}}, "failed": {"barrier for electrons": "an error in a change of 0.83 eV, against a bar of 0.13 and 0.27 for predicting no change"}}, "warnings": "An alloy is one small ordered cell, the interfaces are undoped, and the atoms don't vibrate. Whether a layer could be grown, or would relax its strain, separate or take another structure, is untested. Each bulk layer keeps a centre of inversion, so a ferroelectric is calculated unpolarised. The superlattice's free planes can polarise. In five junctions with a titanate, barring their moves in the plane changed the r²SCAN line-up by up to 0.05 eV. Relaxed in the DFT code's r²SCAN, eleven alloys' lattice constants lay from 0.1% below to 0.8% above the interpolated ones, so an alloy's strains can be out by that much. Two B cations in equal amounts are in rock-salt order, whose gap may be far from a random alloy's. The layers share an AO plane at one interface and a BO₂ plane at the other, and the barriers are the mean of the two. Those planes leave no charge even where the cations' valences differ, so any electron gas is left out.", "definitions": "The barrier for electrons is the second layer's conduction edge less the first's, and that for holes is the first's valence edge less the second's. Of the four methods, the last is the result, and the only one that the check against measurements speaks of. The substrate only sets the lattice in the plane. Strain is positive under tension, against a lattice that in an alloy is interpolated linearly between calculated ones.", "barriers_from_the_first_layer_into_the_second_eV": {"r²SCAN": {"electrons": -1.504, "holes": 0.447}, "HSE06": {"electrons": -1.589, "holes": 0.519}, "dielectric-dependent hybrid": {"electrons": -1.638, "holes": 0.474}, "that hybrid with spin–orbit coupling": {"electrons": -1.066, "holes": 0.481}}, "calculated_alignment": "staggered (type II)", "layers": [{"material": "Ba₀.₅Pb₀.₅HfO₃", "is_an_ordered_model_of_an_alloy": true, "strains_along_the_cell_vectors_in_the_plane_percent": [0.0, 0.0], "principal_strains_in_the_plane_percent": [0.0, 0.0], "strain_along_the_growth_percent": 0.48, "mean_bonds_A": {"Hf–O": 2.087}, "mean_B_O_B_angles_degrees": {"in the plane": 169.5, "across the plane": 165.3}, "electronic_permittivity_r2scan": 4.97, "share_of_exact_exchange": 0.201, "orbitals_of_the_edges_r2scan": {"valence": {"O 2p": 0.79, "Pb 6s": 0.201}, "conduction": {"O 2s": 0.02, "O 2p": 0.037, "Hf 5d": 0.765, "Pb 6p": 0.173}}, "gap_eV": {"r²SCAN": 3.998, "HSE06": 4.745, "dielectric-dependent hybrid": 5.075, "that hybrid with spin–orbit coupling": 4.485}, "structure_before_relaxing_A": {"symbols": ["O", "O", "O", "O", "O", "O", "O", "O", "O", "O", "O", "O", "Hf", "Hf", "Hf", "Hf", "Ba", "Pb", "Ba", "Pb"], "cell": [[5.861, 0.0, 0.0], [0.0, 5.861, 0.0], [0.0, 0.0, 8.288]], "positions": [[1.318725, 1.611775, -0.207218], [4.249225, 1.318725, 0.207218], [1.611775, 4.542275, -0.207218], [4.542275, 4.249225, 0.207218], [0.293025, 0.0, 2.072], [2.637475, 2.9305, 2.072], [1.318725, 1.611775, 4.351218], [4.249225, 1.318725, 3.936782], [1.611775, 4.542275, 4.351218], [4.542275, 4.249225, 3.936782], [-0.293025, 0.0, 6.216], [3.223525, 2.9305, 6.216], [0.0, 0.0, 0.0], [2.9305, 2.9305, 0.0], [0.0, 0.0, 4.144], [2.9305, 2.9305, 4.144], [2.9305, 0.0, 2.072], [0.0, 2.9305, 2.072], [2.9305, 0.0, 6.216], [0.0, 2.9305, 6.216]]}, "structure_after_relaxing_A": {"symbols": ["O", "O", "O", "O", "O", "O", "O", "O", "O", "O", "O", "O", "Hf", "Hf", "Hf", "Hf", "Ba", "Pb", "Ba", "Pb"], "cell": [[5.861, 0.0, 0.0], [0.0, 5.861, 0.0], [0.0, 0.0, 8.32805]], "positions": [[1.369817, 1.560698, 8.142281], [4.288241, 1.357711, 0.002124], [1.572759, 4.503289, 8.325926], [4.491183, 4.300302, 0.185769], [0.128019, 0.235033, 2.082012], [2.692966, 2.805257, 2.082012], [1.369817, 1.560698, 4.349794], [4.288241, 1.357711, 4.161901], [1.572759, 4.503289, 4.166149], [4.491183, 4.300302, 3.978256], [5.732981, -0.235033, 6.246037], [3.168034, 3.055743, 6.246037], [0.0, -0.0, 0.0], [2.9305, 2.9305, 0.0], [0.0, -0.0, 4.164025], [2.9305, 2.9305, 4.164025], [2.967177, -0.037215, 2.082012], [0.162294, 2.766347, 2.082012], [2.893823, 0.037215, 6.246037], [-0.162294, 3.094653, 6.246037]]}}, {"material": "Ba₀.₅Pb₀.₅Sn₀.₇₅Ti₀.₂₅O₃", "is_an_ordered_model_of_an_alloy": true, "strains_along_the_cell_vectors_in_the_plane_percent": [1.89, 1.89], "principal_strains_in_the_plane_percent": [1.89, 1.89], "strain_along_the_growth_percent": -0.92, "mean_bonds_A": {"Sn–O": 2.075, "Ti–O": 2.002}, "mean_B_O_B_angles_degrees": {"in the plane": 175.7, "across the plane": 172.0}, "electronic_permittivity_r2scan": 5.17, "share_of_exact_exchange": 0.193, "orbitals_of_the_edges_r2scan": {"valence": {"O 2p": 0.997}, "conduction": {"O 2s": 0.163, "O 2p": 0.179, "Sn 5s": 0.521, "Ti 4s": 0.018, "Ti 3d": 0.076, "Ba 6s": 0.016, "Pb 6s": 0.016, "Pb 6p": 0.006}}, "gap_eV": {"r²SCAN": 2.941, "HSE06": 3.675, "dielectric-dependent hybrid": 3.911, "that hybrid with spin–orbit coupling": 3.9}, "structure_before_relaxing_A": {"symbols": ["O", "O", "O", "O", "O", "O", "O", "O", "O", "O", "O", "O", "Sn", "Sn", "Sn", "Ti", "Ba", "Pb", "Ba", "Pb"], "cell": [[5.861, 0.0, 0.0], [0.0, 5.861, 0.0], [0.0, 0.0, 8.043885]], "positions": [[1.318725, 1.611775, -0.201086], [4.249225, 1.318725, 0.201086], [1.611775, 4.542275, -0.201086], [4.542275, 4.249225, 0.201086], [0.293066, 0.0, 2.010971], [2.637434, 2.9305, 2.010971], [1.318725, 1.611775, 4.223029], [4.249225, 1.318725, 3.820856], [1.611775, 4.542275, 4.223029], [4.542275, 4.249225, 3.820856], [-0.293066, 0.0, 6.032914], [3.223566, 2.9305, 6.032914], [0.0, 0.0, 0.0], [2.9305, 2.9305, 0.0], [0.0, 0.0, 4.021942], [2.9305, 2.9305, 4.021942], [2.9305, 0.0, 2.010971], [0.0, 2.9305, 2.010971], [2.9305, 0.0, 6.032914], [0.0, 2.9305, 6.032914]]}, "structure_after_relaxing_A": {"symbols": ["O", "O", "O", "O", "O", "O", "O", "O", "O", "O", "O", "O", "Sn", "Sn", "Sn", "Ti", "Ba", "Pb", "Ba", "Pb"], "cell": [[5.861, 0.0, 0.0], [0.0, 5.861, 0.0], [0.038411, 0.006764, 8.059791]], "positions": [[1.517148, 1.463612, 8.043086], [4.396655, 1.469731, 0.15331], [1.502756, 4.398033, 7.906481], [4.382263, 4.404152, 0.016705], [0.070491, -0.178136, 2.023367], [2.983117, 3.013362, 2.076402], [1.505718, 1.516454, 4.028821], [4.377382, 1.499833, 3.91582], [1.522029, 4.367931, 4.143971], [4.393693, 4.35131, 4.03097], [5.82892, 0.1849, 6.036424], [2.916294, 2.854402, 5.98339], [0.0, -0.0, -0.0], [2.9305, 2.9305, 0.0], [0.019206, 0.003382, 4.029896], [2.949706, 2.933882, 4.029896], [2.906947, 0.005784, 2.035961], [-0.255617, 3.003328, 2.07059], [2.992464, 0.00098, 6.02383], [0.294028, 2.864436, 5.989201]]}}], "superlattice": {"thicknesses_A": {"Ba₀.₅Pb₀.₅HfO₃": 22.9, "Ba₀.₅Pb₀.₅Sn₀.₇₅Ti₀.₂₅O₃": 26.2}, "atoms_held": [1, 3, 6, 8, 11, 14, 17, 20, 23, 26, 29, 31, 34, 36, 39, 42, 45, 48, 51, 53, 56, 59, 63, 66, 70, 73, 76, 79, 82, 85, 89, 92, 95, 98, 102, 105, 108, 111, 115, 118], "structure_before_relaxing_A": {"symbols": ["O", "O", "O", "O", "O", "O", "O", "O", "O", "O", "O", "O", "O", "O", "O", "O", "O", "O", "O", "O", "O", "O", "O", "O", "O", "O", "O", "O", "O", "O", "O", "O", "O", "Hf", "Hf", "Hf", "Hf", "Hf", "Hf", "Hf", "Hf", "Hf", "Hf", "Hf", "Ba", "Ba", "Ba", "Pb", "Pb", "Pb", "Ba", "Ba", "Pb", "Pb", "Pb", "O", "O", "O", "O", "O", "O", "O", "O", "O", "O", "O", "O", "O", "O", "O", "O", "O", "O", "O", "O", "O", "O", "O", "O", "O", "O", "O", "O", "O", "O", "O", "O", "O", "O", "O", "O", "O", "O", "O", "Sn", "Sn", "Sn", "Sn", "Sn", "Sn", "Sn", "Sn", "Sn", "Sn", "Ti", "Ti", "Ti", "Ba", "Ba", "Ba", "Pb", "Pb", "Pb", "Ba", "Ba", "Ba", "Ba", "Pb", "Pb", "Pb"], "cell": [[5.861, 0.0, 0.0], [0.0, 5.861, 0.0], [0.124836, 0.021983, 49.096458]], "positions": [[1.494653, 1.582681, 48.910689], [1.369817, 1.560698, 8.142281], [1.369817, 1.560698, 16.470331], [4.288241, 1.357711, 8.330174], [4.288241, 1.357711, 16.658224], [1.697595, 4.525272, 49.094334], [1.572759, 4.503289, 8.325926], [1.572759, 4.503289, 16.653976], [4.491183, 4.300302, 8.513819], [4.491183, 4.300302, 16.841869], [0.128019, 0.235033, 2.082012], [0.128019, 0.235033, 10.410062], [0.128019, 0.235033, 18.738112], [2.692966, 2.805257, 2.082012], [2.692966, 2.805257, 10.410062], [2.692966, 2.805257, 18.738112], [1.369817, 1.560698, 4.349794], [1.369817, 1.560698, 12.677844], [1.369817, 1.560698, 21.005894], [4.288241, 1.357711, 4.161901], [4.288241, 1.357711, 12.489951], [4.288241, 1.357711, 20.818001], [1.572759, 4.503289, 4.166149], [1.572759, 4.503289, 12.494199], [1.572759, 4.503289, 20.822249], [4.491183, 4.300302, 3.978256], [4.491183, 4.300302, 12.306306], [4.491183, 4.300302, 20.634356], [5.732981, 5.625967, 6.246037], [5.732981, 5.625967, 14.574087], [3.168034, 3.055743, 6.246037], [3.168034, 3.055743, 14.574087], [3.168034, 3.055743, 22.902137], [-0.0, -0.0, 0.0], [5.861, 5.861, 8.32805], [5.861, 5.861, 16.6561], [2.9305, 2.9305, 8.32805], [2.9305, 2.9305, 16.6561], [5.861, 5.861, 4.164025], [5.861, 5.861, 12.492075], [5.861, 5.861, 20.820125], [2.9305, 2.9305, 4.164025], [2.9305, 2.9305, 12.492075], [2.9305, 2.9305, 20.820125], [2.967177, 5.823785, 2.082012], [2.967177, 5.823785, 10.410062], [2.967177, 5.823785, 18.738112], [0.162294, 2.766347, 2.082012], [0.162294, 2.766347, 10.410062], [0.162294, 2.766347, 18.738112], [2.893823, 0.037215, 6.246037], [2.893823, 0.037215, 14.574087], [5.698706, 3.094653, 6.246037], [5.698706, 3.094653, 14.574087], [5.698706, 3.094653, 22.902137], [1.48834, 1.458539, 24.90038], [1.526751, 1.465303, 32.960171], [1.565162, 1.472067, 41.019962], [4.406258, 1.471422, 25.070395], [4.444669, 1.478186, 33.130186], [4.48308, 1.48495, 41.189977], [4.396655, 1.469731, 0.15331], [1.473948, 4.39296, 24.763775], [1.512359, 4.399724, 32.823566], [1.55077, 4.406488, 40.883357], [4.391866, 4.405843, 24.93379], [4.430277, 4.412607, 32.993581], [4.468688, 4.419371, 41.053372], [4.382263, 4.404152, 0.016705], [0.080094, 5.684555, 26.940452], [0.118505, 5.691319, 35.000243], [0.156916, 5.698083, 43.060034], [2.99272, 3.015053, 26.993487], [3.031131, 3.021817, 35.053278], [3.069542, 3.028581, 43.113069], [1.515321, 1.518145, 28.945906], [1.553732, 1.524909, 37.005697], [1.592143, 1.531673, 45.065488], [4.386985, 1.501524, 28.832905], [4.425396, 1.508288, 36.892696], [4.463807, 1.515052, 44.952487], [1.531632, 4.369622, 29.061056], [1.570043, 4.376386, 37.120847], [1.608454, 4.38315, 45.180638], [4.403296, 4.353001, 28.948055], [4.441707, 4.359765, 37.007846], [4.480118, 4.366529, 45.067637], [5.800112, 0.179827, 22.893718], [5.838523, 0.186591, 30.953509], [5.876934, 0.193355, 39.0133], [5.915345, 0.200119, 47.073091], [2.925897, 2.856093, 30.900475], [2.964308, 2.862857, 38.960266], [3.002719, 2.869621, 47.020057], [5.870603, 5.862691, 24.917085], [5.909014, 5.869455, 32.976876], [5.947425, 5.876219, 41.036667], [2.940103, 2.932191, 24.917085], [2.978514, 2.938955, 32.976876], [3.016925, 2.945719, 41.036667], [2.9305, 2.9305, -0.0], [5.889809, 5.866073, 28.946981], [5.92822, 5.872837, 37.006772], [5.966631, 5.879601, 45.066563], [2.959309, 2.935573, 28.946981], [2.99772, 2.942337, 37.006772], [3.036131, 2.949101, 45.066563], [2.91655, 5.868475, 26.953046], [2.954961, 5.875239, 35.012837], [2.993372, 0.021003, 43.072628], [5.614986, 3.005019, 26.987675], [5.653397, 3.011783, 35.047466], [5.691808, 3.018547, 43.107257], [2.963656, 5.856907, 22.881124], [3.002067, 5.863671, 30.940915], [3.040478, 5.870435, 39.000706], [3.078889, 5.877199, 47.060497], [0.303631, 2.866127, 30.906286], [0.342042, 2.872891, 38.966077], [0.380453, 2.879655, 47.025868]]}, "structure_after_relaxing_A": {"symbols": ["O", "O", "O", "O", "O", "O", "O", "O", "O", "O", "O", "O", "O", "O", "O", "O", "O", "O", "O", "O", "O", "O", "O", "O", "O", "O", "O", "O", "O", "O", "O", "O", "O", "Hf", "Hf", "Hf", "Hf", "Hf", "Hf", "Hf", "Hf", "Hf", "Hf", "Hf", "Ba", "Ba", "Ba", "Pb", "Pb", "Pb", "Ba", "Ba", "Pb", "Pb", "Pb", "O", "O", "O", "O", "O", "O", "O", "O", "O", "O", "O", "O", "O", "O", "O", "O", "O", "O", "O", "O", "O", "O", "O", "O", "O", "O", "O", "O", "O", "O", "O", "O", "O", "O", "O", "O", "O", "O", "O", "Sn", "Sn", "Sn", "Sn", "Sn", "Sn", "Sn", "Sn", "Sn", "Sn", "Ti", "Ti", "Ti", "Ba", "Ba", "Ba", "Pb", "Pb", "Pb", "Ba", "Ba", "Ba", "Ba", "Pb", "Pb", "Pb"], "cell": [[5.861, 0.0, 0.0], [0.0, 5.861, 0.0], [0.124836, 0.021983, 49.096458]], "positions": [[1.520782, 1.549374, 49.013455], [1.369817, 1.560698, 8.142281], [1.386384, 1.549988, 16.499359], [4.288241, 1.357711, 8.330174], [4.298721, 1.362908, 16.644017], [1.608291, 4.439867, 49.071244], [1.572759, 4.503289, 8.325926], [1.568377, 4.493448, 16.645045], [4.491183, 4.300302, 8.513819], [4.484046, 4.313199, 16.817933], [0.113342, 0.19043, 2.089111], [0.128019, 0.235033, 10.410062], [0.107842, 0.201896, 18.731724], [2.673363, 2.846393, 2.082961], [2.692966, 2.805257, 10.410062], [2.730534, 2.836421, 18.735388], [1.354142, 1.563009, 4.3154], [1.369817, 1.560698, 12.677844], [1.363089, 1.57979, 20.894731], [4.274442, 1.355791, 4.155295], [4.288241, 1.357711, 12.489951], [4.274652, 1.328699, 20.801245], [1.559148, 4.501862, 4.201016], [1.572759, 4.503289, 12.494199], [1.595238, 4.513201, 20.801838], [4.465029, 4.312348, 4.012802], [4.491183, 4.300302, 12.306306], [4.51345, 4.293642, 20.73108], [5.729017, 5.638926, 6.251496], [5.732981, 5.625967, 14.574087], [3.155864, 3.039453, 6.245121], [3.168034, 3.055743, 14.574087], [3.061954, 2.967281, 22.891275], [-0.035534, -0.04476, 0.025061], [5.861, 5.861, 8.32805], [5.862291, 5.858363, 16.648483], [2.9305, 2.9305, 8.32805], [2.94372, 2.93392, 16.650478], [5.84575, 5.849278, 4.175685], [5.861, 5.861, 12.492075], [5.881236, 5.872829, 20.795568], [2.926029, 2.934141, 4.17064], [2.9305, 2.9305, 12.492075], [2.951054, 2.923673, 20.814208], [2.937508, 5.822543, 2.100638], [2.967177, 5.823785, 10.410062], [2.976055, 5.82499, 18.722318], [0.187409, 2.69777, 2.042451], [0.162294, 2.766347, 10.410062], [0.216959, 2.759676, 18.764756], [2.890426, 0.036471, 6.248216], [2.893823, 0.037215, 14.574087], [5.703789, 3.089563, 6.237018], [5.698706, 3.094653, 14.574087], [5.744426, 3.174384, 22.963409], [1.54159, 1.409535, 24.936326], [1.526751, 1.465303, 32.960171], [1.48806, 1.557631, 41.04401], [4.407473, 1.452362, 24.938028], [4.444669, 1.478186, 33.130186], [4.406448, 1.415353, 41.094936], [4.311918, 1.413273, 0.083995], [1.430012, 4.325011, 24.941556], [1.512359, 4.399724, 32.823566], [1.569703, 4.433972, 40.960509], [4.398421, 4.409769, 24.883497], [4.430277, 4.412607, 32.993581], [4.451765, 4.441485, 41.025684], [4.343386, 4.405544, 0.126423], [0.030814, 5.70672, 26.949748], [0.118505, 5.691319, 35.000243], [0.137264, 5.969049, 43.062225], [2.818352, 2.978177, 27.007828], [3.031131, 3.021817, 35.053278], [2.85574, 2.948618, 43.110474], [1.46061, 1.519863, 28.948507], [1.553732, 1.524909, 37.005697], [1.480604, 1.541042, 45.096033], [4.335669, 1.488697, 28.889571], [4.425396, 1.508288, 36.892696], [4.383278, 1.502075, 45.031187], [1.422842, 4.346778, 28.998823], [1.570043, 4.376386, 37.120847], [1.519739, 4.358331, 45.105632], [4.328539, 4.379773, 28.963077], [4.441707, 4.359765, 37.007846], [4.389969, 4.39692, 45.026166], [5.856373, -0.162643, 22.891737], [5.813869, 0.111416, 30.956417], [5.876934, 0.193355, 39.0133], [5.870951, 0.04558, 47.067216], [2.876435, 2.883523, 30.89101], [2.964308, 2.862857, 38.960266], [2.940979, 2.94797, 47.006476], [5.875851, 5.897722, 24.919823], [5.909014, 5.869455, 32.976876], [5.928706, 5.864862, 41.034597], [2.97468, 2.924154, 24.927062], [2.978514, 2.938955, 32.976876], [3.082754, 2.945228, 41.030034], [2.952115, 2.919425, 0.028972], [5.899066, 5.895174, 28.955267], [5.92822, 5.872837, 37.006772], [5.956019, 5.83767, 45.070163], [3.150632, 2.926902, 28.947938], [2.99772, 2.942337, 37.006772], [3.213531, 2.952646, 45.065171], [2.972455, 5.873076, 26.936435], [2.954961, 5.875239, 35.012837], [3.025643, -0.00095, 43.04928], [6.226544, 3.08945, 27.032112], [5.653397, 3.011783, 35.047466], [6.29996, 2.805331, 43.122293], [2.925121, 5.887921, 22.873064], [2.990053, 5.868228, 30.958851], [3.040478, 5.870435, 39.000706], [3.045288, 5.872571, 47.083121], [0.404089, 2.927859, 30.876248], [0.342042, 2.872891, 38.966077], [0.49655, 2.870749, 46.96167]]}}, "run_times": ["r²SCAN relaxation of a strained layer in the DFT code, 4 runs (20 atoms): 64 to 120 s each on 16 vCPUs (AMD EPYC, Intel Xeon).", "r²SCAN bands and permittivity of a strained layer in the DFT code, 2 runs (20 atoms): 218 to 286 s each on 16 vCPUs (Intel Xeon).", "r²SCAN, HSE06, dielectric-dependent hybrid and spin–orbit levels of a strained layer in the DFT code, 2 runs (20 atoms): 270 to 301 s each on 16 vCPUs (AMD EPYC, Intel Xeon).", "r²SCAN relaxation of the superlattice (120 atoms): 884 s on 16 vCPUs (Intel Xeon)."]}